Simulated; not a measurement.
{"formula": "PbO", "space_group": "P4/nmm", "property": "point defect", "of": {"defect": "F on O's site"}, "method": {"name": "HSE06 supercell at one k-point, with the atoms relaxed from where r²SCAN+rVV10 left them after a search in PBEsol, and corrected for its size, with r²SCAN+rVV10's changes of energy in a larger supercell of 100 atoms", "program": "VASP 6.6.1, with our DFT code for the band gap and the permittivities, and pydefect 0.10.1 for the correction", "known_error": "Twenty donors' levels were 0.13 eV from measured ones on average, but the eight deeper than 0.1 eV were 0.3 off and the worst 1.2; those tests had no larger supercell and no relaxation in the hybrid."}, "notes": ["Charges from +1 to −1 were calculated, in a supercell of 48 atoms whose images lie 10.2 Å apart. There, at one mean-value k-point, away from Γ, VASP relaxed eleven defect structures with PBEsol, and then, with r²SCAN+rVV10, the best at each charge that the defect held. A relaxation stops, often at its first step in the second functional, once it is predicted to gain under 4 meV more in the first or 8 meV in the second, and that gain is counted. One that runs out of steps may have up to 50 meV left. The size correction (after Kumagai and Oba) uses a static permittivity of 8.5 to 19.5 by axis.", "Only the nearest neighbours are listed, so longer bonds may be left out.", "A shallow level's depth isn't the hybrid's own, since the model takes its mass and permittivity from the study in r²SCAN.", "The remaining notes are on the crystal's structure and ground state.", "The gap in r²SCAN+rVV10 is typically 20 to 30% too narrow, by our tests."], "caution": "Some of these results are doubtful; see the notes after them.", "values": {"host_band_gap_eV": 1.96, "stable_charges": [1, 0], "further_charges_may_be_stable": true, "transition_levels": [{"charges": "+1/0", "above_valence_band_eV": 1.94, "below_conduction_band_eV": 0.02, "kind": "shallow donor"}]}, "structure": {"origin_choice": 2, "cell": {"a": 3.979, "c": 5.012}, "sites": [["Pb", "2c", 0.25, 0.25, 0.2363], ["O", "2a", 0.75, 0.25, 0]], "relaxed_in": "r²SCAN+rVV10", "starting_structure": "a measured one from the Crystallography Open Database"}, "ground_state": {"method": "r²SCAN+rVV10", "program": "our DFT code", "energy_above_hull_meV_per_atom": 0, "magnetic_order": "none"}, "notes_on_the_results": {"notes": ["VASP then relaxed the perfect cell and three of the defect's structures in HSE06, on the same lattice but without dispersion forces. The perfect cell's atoms moved by up to 0.02 Å, which gained 0.07 eV, and the defect's structures were given the same moves beforehand. The valence-band top is the perfect cell's highest level, moved by r²SCAN's step from its k-point to the true top. The gap of 1.96 eV is HSE06's by our DFT code on r²SCAN's structure, plus the 0.07 eV by which relaxing widened it at the cell's k-point. These values leave out spin–orbit coupling, which narrows the ground state's gap by 0.05 eV.", "With r²SCAN+rVV10, VASP also relaxed the states that are stable or nearly so in a larger supercell, of 100 atoms whose images lie 12.9 Å apart, and corrected them likewise. That changed their energies by 0.00 eV at +1. HSE06 wasn't run in that cell, and its energies at those charges are given the same changes.", "As the Fermi level rises through the gap, the defect's charge goes from +1 to 0. (+1/0) is shallow: no deeper state of its electron was found, and a hydrogen-like model with a calculated band mass of 0.34 free-electron masses binds it by roughly 0.021 eV. No negative state was found to be stable in the gap.", "Counting from the valence-band top, the study from r²SCAN+rVV10's energies, in HSE06's gap of 1.89 eV on r²SCAN's structure, has (+1/0) shallow, about 0.021 eV from the conduction-band bottom by a hydrogen-like model.", "At a charge of +1, it has 4 Pb at 2.44 Å and 4 O at 2.73 Å, where O had 4 Pb at 2.31 Å and 4 O at 2.81 Å.", "In HSE06 some of the charge is in a band at a charge of 0, so that state is left out.", "The defect's own relaxation in HSE06 gained 0.01 eV at +1 and 0.01 eV at −1.", "At a charge of −1 the extra electrons spread widely from each of the search's usual starting structures that settled in PBEsol, whose conduction band lies too low. So four distorted starting structures were relaxed again at a k-point where that band lies 0.38 eV higher. The lowest structure that kept those electrons localised wasn't the best at that charge back at the usual k-point. A DX centre isn't ruled out.", "These further numbers aren't settled. A state at a charge of 0 isn't counted, since some of the charge is in a band. If it is counted, then by HSE06's own states, at +1, 0 and −1, (+1/0) lies 0.44 eV inside the conduction band. The energy of so spread an electron depends on the cell. At its one k-point, the perfect crystal's lowest empty level lies 0.84 eV above the conduction-band bottom, and the electron gains up to 0.14 eV by exchange with itself."]}, "run_times": {"this_property": ["Our DFT code, r²SCAN single point, 2 runs (4 atoms): 4 s (108 k-points) and 4 s (490 k-points) on 4 vCPUs (Intel Xeon).", "Our DFT code, r²SCAN single point with band energies, 3 runs (4 atoms): from 3 s (108 k-points, bands at 89 k-points) to 5 s (216 k-points, bands at 4 k-points) on 4 vCPUs, summing to 12 s.", "Our DFT code, HSE06 single point with band energies (4 atoms, 108 k-points, bands at 1 k-point): 11 s on 16 vCPUs (AMD EPYC).", "Our DFT code, r²SCAN DFPT Γ-point phonons, permittivity and Born charges with their ground state (4 atoms, 192 k-points, further k-points of its own for the field's response): 22 s on 4 vCPUs (AMD EPYC).", "pydefect, finite-size charge corrections, 14 runs: 2 to 3 s each on 4 vCPUs, summing to 35 s.", "Its runs, timed or not, include those on the perfect crystal, and the semilocal search for the defect's structures."]}}